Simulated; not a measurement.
{"formula": "CdCrO4", "space_group": "C2/m", "property": "refractive index and optical absorption", "method": {"name": "r²SCAN by independent particles, moved to HSE06's gap, without excitons, local fields, phonons or spin–orbit coupling", "program": "dft", "known_error": "In our tests on 54 crystals with direct gaps over 1.2 eV, it missed the refractive index measured below the gap by 3% on average, while Abbe numbers were about a quarter too high, and absorption near the edge was often only half the measured."}, "notes": ["The chromate ion also absorbs light below this gap, by an excitation within the ion, so the gap is no edge of absorption. The onsets and the Abbe number are then too high, and the index too low.", "The onsets share the error of HSE06's gap. We have no test on chromates, and in our tests on 35 oxides of other early transition metals with wide gaps, HSE06 lay 1.0 eV above the measured edge of absorption on average.", "Coordinates of k are in the reciprocal axes of the conventional cell.", "The remaining notes are on the crystal's structure and ground state.", "A real form can lie above another if it is made at high pressure or temperature. DFT can also misrank two forms, as r²SCAN puts rutile above anatase, and hcp Co above bcc.", "In a chromate or an alkali metal's vanadate, the gap in r²SCAN can be too wide, as four were by 15 to 23% in our tests."], "values": {"refractive_index_at_long_wavelengths": 2.08, "electronic_permittivity": 4.34, "refractive_index_at_589_nm": 2.17, "refractive_index_at_589_nm_by_polarisation": {"at 31° from a": 2.14, "along b": 2.18, "at 43° from c": 2.2}, "birefringence_at_long_wavelengths": 0.059, "birefringence_at_589_nm": 0.059, "abbe_number": 16, "onset_of_direct_absorption_at_1_per_μm_eV": 3.95, "onset_above_band_gap_eV": 0.19, "onset_of_direct_absorption_at_10_per_μm_eV": 4.06, "direct_absorption_at_589_nm_per_μm": 0, "efficiency_of_an_ideal_solar_cell_0.5_μm_thick_by_direct_absorption_percent": 0.1}, "structure": {"cell": {"a": 10.423, "b": 9.696, "c": 7.078, "beta": 101.68}, "sites": [["Cd", "4g", 0, 0.1871, 0], ["Cd", "4i", 0.2115, 0, 0.3721], ["Cr", "4h", 0, 0.2547, 0.5], ["Cr", "4i", 0.2731, 0, 0.915], ["O", "4i", 0.1455, 0, 0.0373], ["O", "4i", 0.214, 0, 0.6859], ["O", "8j", 0.0448, 0.1583, 0.328], ["O", "8j", 0.1231, 0.3483, 0.5997], ["O", "8j", 0.1421, 0.3619, 0.0243]], "relaxed_in": "r²SCAN", "starting_structure": "a calculated one from the Materials Project"}, "ground_state": {"method": "r²SCAN", "program": "dft", "energy_above_hull_meV_per_atom": 15, "magnetic_order": "none"}, "notes_on_the_results": {"notes": ["Every transition is moved up by 1.11 eV, which makes the least direct gap 3.85 eV, as in HSE06. The band gap in HSE06 is 3.77 eV, and without phonons nothing is absorbed between the two.", "The transition across r²SCAN's least direct gap, at the zone-boundary point k = (1, 0, −0.5), is forbidden or nearly so: its Kane energy 2|p|²/m is under 0.01 eV. The first transition at that point whose mean Kane energy is 1 eV or more lies 0.52 eV higher.", "The polarisations' onsets lie close together: their spread, from where one reaches 1 per μm to where all do, is 0.07 eV.", "Up to 11 eV, the mean ε₂, smoothed by 0.1 eV, has peaks of 6.7 at 4.6 eV and 7.0 at 6.5 eV.", "The remaining notes are on the crystal's structure and ground state.", "The crystal lies 15 meV per atom above another structure of this formula, one from the Materials Project in space group Cmcm."]}, "run_times": {"this_property": ["HSE06 single point (24 atoms, 32 k-points): 33 s on 16 vCPUs (AMD EPYC).", "r²SCAN single point with independent-particle optics (24 atoms, 50 k-points, 210 bands, k·p interpolation between the k-points): 1.9 min on 4 vCPUs (AMD EPYC).", "r²SCAN single point with independent-particle optics (24 atoms, 50 k-points, 1 k-point for the optics, 59 empty bands): 45 s on 4 vCPUs (AMD EPYC).", "Together these used 20 vCPU-minutes."]}}